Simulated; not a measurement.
{"formula": "MnCr2VO6", "space_group": "P1", "property": "band gap", "method": {"name": "HSE06, without phonons or spin–orbit coupling", "program": "dft", "known_error": "In our tests on 44 magnetic insulators of 3d metals, HSE06 missed the measured gap, mostly an edge of absorption, by 0.7 eV on average, and was usually too wide."}, "notes": ["The least direct gap is taken within one spin.", "HSE06's band edges were sought on its k-mesh, at points where the ground state's bands lie at or near their edges, and where its own levels pointed to a narrower gap. So a place that symmetry doesn't fix is usually taken from those bands, and is only rough.", "HSE06 can hold up moments and open a false gap in a compound that is really a metal, as many with one d electron or a mixed valence are.", "Coordinates of k are in the reciprocal axes of the conventional cell.", "The remaining notes are on the crystal's structure and ground state.", "r²SCAN+U can choose the wrong magnetic order, or give one to a crystal that really has none."], "values": {"band_gap_eV": 1.73, "gap_type": "indirect", "valence_top_at": "near k = (0.1, 0.3, 0.07)", "conduction_bottom_at": "zone-boundary point k = (0.5, 0.5, 0)", "least_direct_gap_eV": 1.93, "least_direct_gap_at": "near k = (0.35, 0.5, 0.11)", "sizes_of_the_largest_moments_within_atomic_spheres_μB": {"Mn": 4.03, "Cr": 2.45, "V": 0.84}}, "structure": {"cell": {"a": 5.017, "b": 5.059, "c": 5.446, "alpha": 62.02, "beta": 62.16, "gamma": 60.02}, "sites": [["Mn", "1a", 0, 0, 0], ["Cr", "1a", 0.2889, 0.2879, 0.1253], ["Cr", "1a", 0.7877, 0.7964, 0.6196], ["V", "1a", 0.4956, 0.4832, 0.5288], ["O", "1a", 0.0875, 0.4162, 0.8232], ["O", "1a", 0.1943, 0.8843, 0.3428], ["O", "1a", 0.409, 0.67, 0.8301], ["O", "1a", 0.5571, 0.2015, 0.3492], ["O", "1a", 0.6678, 0.0831, 0.8301], ["O", "1a", 0.8714, 0.5618, 0.3522]], "relaxed_in": "r²SCAN+U (U = 1.7 eV on Mn, 1 eV on Cr and 1 eV on V)", "starting_structure": "a calculated one from the Alexandria database"}, "ground_state": {"method": "r²SCAN+U", "program": "dft", "energy_above_hull_meV_per_atom": 55, "band_gap_eV": 0.6, "magnetic_order": "ferrimagnetic"}, "notes_on_the_results": {"notes": ["Both edges belong to the spin of the positive moments."]}, "run_times": {"this_property": ["HSE06 single point with band energies (10 atoms, 4×4×4 k-mesh, bands at 4 k-points, spin-polarised): 34 s on 16 vCPUs (AMD EPYC)."]}}